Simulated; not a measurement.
{"formula": "CaZn3(CO3)4", "space_group": "R32", "property": "surface energy and band edges", "of": {"face": "(1 1 -2 3)", "terminations": ["O, with 2 O at 0.12 Å and C at 0.43 Å beneath it as cut", "O, with 2 O at 0.10 Å, O at 0.19 Å and Ca at 0.32 Å beneath it as cut"]}, "method": {"name": "r²SCAN on a slab, with HSE06 for the band edges that are marked so", "program": "dft", "known_error": "In our tests on ten faces, ionisation energies were on average 0.4 eV off in HSE06 and 0.8 in r²SCAN, and up to 1.1 and 1.7 too low (MgO), and seven faces' affinities 0.3 and 0.4 eV off on average, and up to 0.9 and 1.2; the surface energy is untested."}, "notes": ["The band edges are the crystal's own, and leave out the face's states in the gap, which either side may hold.", "The cut breaks 10.0 Zn–O (2.04 to 2.13 Å) and 3.3 Ca–O (2.38 Å) bonds per nm², for the two new faces together.", "The slab's two sides differ, so its energy and stress are their means, and any pair of numbers is in the order of the terminations.", "The slab is bare and stoichiometric. A learned potential (PET-OMat) chose its cut and starting positions, from which r²SCAN relaxed it, with its middle held. A reconstruction may have been missed.", "The remaining notes are on the crystal's structure and ground state.", "The gap in r²SCAN is typically 20 to 30% too narrow, by our tests."], "structure": {"cell": {"a": 9.53, "c": 7.807}, "sites": [["Ca", "3a", 0, 0, 0], ["Zn", "9d", 0.5379, 0, 0], ["C", "3b", 0, 0, 0.5], ["C", "9e", 0.4581, 0, 0.5], ["O", "9e", 0.5932, 0, 0.5], ["O", "9e", 0.8651, 0, 0.5], ["O", "18f", 0.0076, 0.2054, 0.1807]], "relaxed_in": "r²SCAN", "starting_structure": "a calculated one from the Alexandria database", "slab": {"atoms": 160, "thickness_A": 18.3, "surface_cell": {"a": 6.09, "b": 14.79, "gamma": 84.7}}}, "values": {"mean_surface_energy_J_per_m2": 0.62, "ionisation_energy_eV": [6.74, 6.73], "electron_affinity_eV": [2.13, 2.12], "ionisation_energy_hse06_eV": [7.68, 7.68], "electron_affinity_hse06_eV": [1.67, 1.68], "filled_surface_states_above_valence_top_eV": 0.29, "empty_surface_states_below_conduction_bottom_eV": 0.59, "mean_tensile_surface_stress_averaged_over_directions_N_per_m": 1.2, "outer_atoms_move_out_from_slab_middle_A": [{"O": -0.3}, {"O": 0.08}]}, "ground_state": {"method": "r²SCAN", "program": "dft", "energy_above_hull_meV_per_atom": 16, "magnetic_order": "none"}, "notes_on_the_results": {"notes": ["Another cut of this face gives 0.6 J/m², as the mean of its two sides."]}, "run_times": {"this_property": ["The learned potential PET-OMat, first guess at the structure, which DFT may not use (20 atoms): 10 s on 4 vCPUs (Intel Xeon).", "The learned potential PET-OMat, screening and relaxations of candidate slabs, 3 runs (at most 128 atoms): from 3.3 min (1 face) to 15 min (12 faces) on 16 vCPUs, summing to 23 min.", "r²SCAN single point, 13 runs (cell with vacuum): from 16 s (100 atoms, 2 k-points) to 1.8 min (160 atoms, 8 k-points) on 16 vCPUs, summing to 9.7 min.", "r²SCAN single point, 5 runs: from 10 s (20 atoms, 80 k-points) to 67 s (60 atoms, 4 k-points, cell with vacuum) on 4 vCPUs, summing to 2.0 min.", "r²SCAN relaxation in a fixed cell, 8 runs (cell with vacuum): from 18 s (40 atoms, 9 k-points, 7 steps) to 2.6 min (160 atoms, 6 k-points, 7 steps) on 16 vCPUs, summing to 9.4 min.", "r²SCAN single point with band energies, 4 runs (cell with vacuum): from 43 s (60 atoms, 16 k-points, bands at 20 k-points) to 6.2 min (160 atoms, 8 k-points, bands at 17 k-points) on 16 vCPUs, summing to 12 min.", "r²SCAN single point with band energies, 2 runs (20 atoms, bands at 1 k-point): 4 s (3×3×3 k-mesh) and 6 s (54 k-points) on 4 vCPUs (AMD EPYC).", "HSE06 single point with band energies (20 atoms, 3×3×3 k-mesh, bands at 3 k-points): 19 s on 16 vCPUs (AMD EPYC).", "HSE06 single point, 4 runs (cell with vacuum): from 20 s (40 atoms, 4 k-points) to 2.7 min (100 atoms, 2 k-points) on 16 vCPUs, summing to 5.0 min.", "Together these used 16 vCPU-hours.", "These runs were for 4 cuts of its faces together."]}}